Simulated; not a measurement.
{"formula": "K2YNpO6", "space_group": "Fm-3m", "property": "refractive index and optical absorption", "method": {"name": "r²SCAN with spin–orbit coupling, by independent particles, with the shift that would give HSE06's gap without the coupling, and without excitons, local fields or phonons", "program": "dft", "known_error": "In our tests it missed 15 measured gaps of compounds of Tl, Pb or Bi by 0.4 eV on average, mostly too low, and eight refractive indices were 4% too high."}, "notes": ["Each transition is smeared by 0.1 eV, which limits how well an onset is placed.", "The remaining notes are on the crystal's structure and ground state.", "Where empty 5f levels set the gap, that in r²SCAN can be far narrower than a hybrid functional's, and we haven't tested it against measurement.", "With spin–orbit coupling a gap in r²SCAN is usually too narrow, so it needn't be nearer the real one than the gap without."], "caution": "Some of these results are doubtful; see the notes after them.", "structure": {"cell": {"a": 8.521}, "sites": [["K", "8c", 0.25, 0.25, 0.25], ["Y", "4a", 0, 0, 0], ["Np", "4b", 0.5, 0.5, 0.5], ["O", "24e", 0.2636, 0, 0]], "relaxed_in": "r²SCAN", "starting_structure": "a calculated one from the Alexandria database"}, "values": {"refractive_index_at_long_wavelengths": 2.0, "electronic_permittivity": 4.01, "refractive_index_at_589_nm": 2.08, "abbe_number": 15, "onset_of_direct_absorption_at_1_per_μm_eV": 2.84, "onset_above_band_gap_eV": 0.05, "onset_of_direct_absorption_at_10_per_μm_eV": 3.99, "direct_absorption_at_589_nm_per_μm": 0, "efficiency_of_an_ideal_solar_cell_0.5_μm_thick_by_direct_absorption_percent": 5.9}, "ground_state": {"method": "r²SCAN", "program": "dft", "energy_above_hull_meV_per_atom": 10, "magnetic_order": "none"}, "notes_on_the_results": {"notes": ["Every transition is moved up by 1.68 eV, which without the coupling would make the least direct gap 3.11 eV, as in HSE06. The coupling narrows r²SCAN's least direct gap by 0.31 eV, to 1.12 eV, which the shift makes 2.80 eV. It narrows r²SCAN's band gap by 0.31 eV, and the same change turns the 3.10 eV in HSE06 into 2.79 eV.", "Up to 10 eV, the mean ε₂, smoothed by 0.1 eV, has 6 peaks, of which the lowest in energy and the most prominent are 0.58 at 3.4 eV, 4.2 at 4.6 eV, 3.4 at 6.1 eV and 5.2 at 7.5 eV.", "Sunlight (AM1.5G) offers 3.2 mA/cm² above the band gap of 2.79 eV, of which a film 500 nm thick on a mirror, with no reflection at its front, absorbs 2.6. With only the radiative loss of a perfect absorber with that gap, a film's efficiency would be 5.9%. That is as uncertain as the absorption near the edge.", "Without the coupling, by the same functional and shift, absorption would reach 1 per μm at 3.87 eV, which is 0.77 eV above its band gap of 3.10 eV; the index at 589 nm would be 2.08; the Abbe number would be 17.5; a film's efficiency would be 0.3%.", "With an empty 5f shell, the real absorption can begin far under HSE06's gap. UO₃'s begins about 1 eV under it (Wei et al., Chem. Sci. 16, 6744, 2025), and uranyl salts absorb from 2.5 eV (Skrodzki et al., Sci. Rep. 8, 11629, 2018), though our HSE06 gives UO₂F₂ a gap of 5.0 eV. The shift exceeds the unshifted direct gap with the coupling, so the strength of the absorption near the edge is uncertain. r²SCAN misplaces the f levels of Np, so the transitions from or to them are unreliable."]}, "run_times": {"this_property": ["HSE06 single point with band energies (10 atoms, 5×5×5 k-mesh, bands at 4 k-points): 61 s on 16 vCPUs (Intel Xeon).", "r²SCAN+SOC single point with band energies (10 atoms, 4×4×4 k-mesh, with a search for the band edges over many further k-points): 30 s on 16 vCPUs (Intel Xeon).", "r²SCAN+SOC single point with independent-particle optics (10 atoms, 5×5×5 k-mesh, 30×30×30 k-mesh for the optics, 100 empty bands): 30 min on 16 vCPUs (Intel Xeon).", "r²SCAN single point with independent-particle optics (10 atoms, 5×5×5 k-mesh, 30×30×30 k-mesh for the optics, 50 empty bands): 84 s on 16 vCPUs (Intel Xeon).", "r²SCAN single point with independent-particle optics (10 atoms, 5×5×5 k-mesh, 50 empty bands, k·p interpolation between the k-points): 43 s on 4 vCPUs (Intel Xeon).", "Together these used 8.9 vCPU-hours."]}}